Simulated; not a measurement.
{"step": "cyclo[BBB]* → BBB*", "face": "Rh(111)", "about": "Part of a survey of atoms and small clusters of C, B, Si and P, some with N or O, which a precursor or co-reactant might leave in the thermal atomic layer deposition of Rh on itself. The slab was cut from the crystal at rev-vdW-DF2's lattice (a = 3.811 Å), and is 6.6 Å thick, with its lowest 50% of atoms held. In rev-vdW-DF2's tests of this slab with Cl, CO and an adatom, a finer k-mesh than the energies' moved an energy of adsorption by up to 0.01 eV (0.6%), a wider cell (where the site was the same) by 0.04 eV (2.1%), and more held layers by 0.06 eV (3.0%), where the percentages are of those energies' mean size. The clean slab has no moment in rev-vdW-DF2, but r²SCAN+rVV10 has a magnetic state that is 3 meV an atom lower, which isn't used.", "method": "Plane-wave PAW DFT in our DFT code. rev-vdW-DF2 made the structures and vibrations, from starts that learned potentials proposed, and r²SCAN+rVV10, optB88-vdW and RPBE are single points on those structures. optB88-vdW is close kin to rev-vdW-DF2, so their agreement shows little, and RPBE has no dispersion, so it binds large fragments too weakly. A star marks what is adsorbed. Each fragment is alone in its cell on a clean face, where a film that grows is crowded and rough. Energies are electronic, with no zero-point energy unless they say so. The slab is Rh64, with its lowest 32 atoms held, in a cell of 1.01 nm² by 20 Å, with a dipole correction. Its k-mesh is 2×2 shifted for structures and 3×3 shifted for energies, which are extrapolated from a Gaussian smearing of 0.2 eV. Each energy had a search for lower electronic states. rev-vdW-DF2's also tested for a magnet, and the other methods have spin only where it found one. Wavenumbers are with the slab held still, so by the reduced mass the stretch of a bond to one of its atoms is too low, by up to about half where that atom is much the lighter. Reactants and products are each at their lowest found, and apart, from runs that aren't among those timed here. Atoms count as bonded within 1.22 times the sum of their covalent radii plus 0.1 Å, and hollows of different stacking aren't told apart.", "search": "The learned potential PET-MAD began 18 scans and 40 guesses with the bonds half made, and refined the lowest, which it also tried at 24 other places. Another learned potential climbed from 32 copies of the lowest tops. DFT tried 2 of the lowest paths, and a lower one may exist. Moves between sites and conformers are taken to be faster than the step. One calculator jumped between all these structures, which is the likely cause of any warning on its trajectory's energy.", "known_errors": ["Against 15 barriers of small molecules on Ru, Rh, Ir and NiAl, derived from measurements (three are those of functionals that match molecular beams, one of them RPBE), the mean absolute error was 0.41 eV (46% of the mean size) in rev-vdW-DF2, 0.50 (55%) in r²SCAN+rVV10, 0.35 (39%) in optB88-vdW and 0.16 (18%) in RPBE. On average rev-vdW-DF2 put the 7 from the gas 0.56 eV (77%) too low, the 5 splittings on the surface 0.29 eV (31%) too low and the 3 recombinations 0.28 eV (22%) too high. In rev-vdW-DF2, 29 differences between them of over 0.2 eV (0.87 on average) were 58% off, and 86% had the right sign. So rev-vdW-DF2 missed our pass mark (0.2 eV and 25%, with differences under 50% off and 85% right in sign). RPBE met it. Trends between faces are barely tested. No measured case had a halogen, a precursor or a large ligand, or was on Mo or a silicide.", "No measured case had B, Si, P, a bare cluster or a C–C scission, and the error in an energy of formation grows with each atom.", "A random 162 steps were searched again on PET-MAD alone, about three times as hard and from another seed. In rev-vdW-DF2 its top was over 0.1 eV lower (about 14% of a typical barrier) in 24, and that much higher in 11. Only 10 of the lower ones were converged saddles that lead to the products, and those were at most 0.5 eV lower.", "As a test of the program alone, VASP made r²SCAN+rVV10 single points on the same structures for 1099 steps of smaller fragments without spin. Its barriers differed from our DFT code's by a mean 0.004 eV (0.6% of their mean size), and by at most 0.03."], "outcome": "The top is a saddle that was converged on DFT's forces, with a negative curvature along its mode. DFT relaxations from its two sides gave the structures before and after it. Those could stop at 0.05 eV/Å, so either may be a shelf and no true minimum.", "top_above_the_reactants_eV": {"rev-vdW-DF2": 0.0, "r²SCAN+rVV10": 0.0, "optB88-vdW": 0.0, "RPBE": 0.0, "range": "0.00 eV, of values near zero (0.00 eV without RPBE)"}, "reaction_energy_eV": {"rev-vdW-DF2": -0.93, "r²SCAN+rVV10": -0.99, "optB88-vdW": -0.94, "RPBE": -0.88, "range": "0.11 eV, 12% of their mean size (0.06 eV without RPBE)", "signs": "agree"}, "rates": {"about": "By transition-state theory, at kT/h over the highest in free energy of the top and the two sides, with no tunnelling, diffusion or count of equivalent paths. Where two fragments meet, a constant is per site, and is to be multiplied by both coverages. The adsorbate's atoms vibrate harmonically on a rigid slab, with imaginary modes and those under 50 cm⁻¹ raised to that, which understates the entropy of what is loosely bound.", "°C": [200, 300, 400], "forward": {"rev-vdW-DF2_zero_point_change_to_the_top_eV": -0.01, "rev-vdW-DF2_prefactor_over_the_top_at_300_°C_per_s": "4.7e+12", "log10_rate_constant_per_s": {"rev-vdW-DF2": [12.8, 12.8, 12.8], "r²SCAN+rVV10": [12.8, 12.8, 12.8], "optB88-vdW": [12.7, 12.7, 12.8], "RPBE": [12.8, 12.8, 12.8], "range": [0.1, 0.1, 0.0], "range_without_RPBE": [0.1, 0.1, 0.0]}}, "backward": {"rev-vdW-DF2_zero_point_change_to_the_top_eV": -0.03, "rev-vdW-DF2_prefactor_over_the_top_at_300_°C_per_s": "6.4e+12", "log10_rate_constant_per_s": {"rev-vdW-DF2": [3.1, 4.9, 6.1], "r²SCAN+rVV10": [2.5, 4.3, 5.6], "optB88-vdW": [3.0, 4.8, 6.0], "RPBE": [3.7, 5.3, 6.4], "range": [1.2, 1.0, 0.8], "range_without_RPBE": [0.6, 0.6, 0.5]}}}, "in_rev-vdW-DF2": {"apart": {"cyclo[BBB]*": "B to 3 Rh (×3)", "BBB*": "B to 3 Rh (×3)"}, "along_the_path": {"before": {"eV_against_the_top_on_the_structures_mesh": 0.0, "parting_B2–B3_Å": 1.79, "bonded": "B to 3 Rh (×3)"}, "top": {"eV_against_the_top_on_the_structures_mesh": 0.0, "parting_B2–B3_Å": 1.83, "bonded": "B to 3 Rh (×3)"}, "after": {"eV_against_the_top_on_the_structures_mesh": -0.72, "parting_B2–B3_Å": 3.04, "bonded": "B to 3 Rh (×3)"}}, "at_the_top": {"bonds_to_the_slab_Å": {"B1–Rh(s)": [2.01, 2.01, 2.53], "B2–Rh(s)": [2.02, 2.04, 2.32], "B3–Rh(s)": [2.02, 2.04, 2.32]}, "own_bonds_Å": {"B1–B2": 1.78, "B1–B3": 1.78, "B2–B3": 1.83}, "bader_charge_e": 0.36, "bader_charges_e": {"B1": 0.1, "B2": 0.13, "B3": 0.13}, "work_function_eV": {"clean": 5.43, "with_it": 5.39}, "d_band_centre_of_the_bonded_atoms_when_clean_eV": -1.77, "largest_move_of_a_slab_atom_Å": 0.19, "wavenumbers_cm-1": "205 253 457 483 518 521 607 663 671", "structure_Å": "B1 0.00 0.00 1.42; B2 0.86 -1.55 1.37; B3 1.78 0.03 1.37; Rh(s) -0.67 -1.31 0.04; Rh(s) -1.87 1.08 0.11; Rh(s) 0.80 1.23 0.04; Rh(s) 0.82 -3.54 0.16; Rh(s) 2.33 -1.34 0.00; Rh(s) 3.47 1.06 0.16"}}, "doubts": ["Some of these results are doubtful; see the notes after them."], "notes_on_the_results": {"doubts": ["On a rigid slab the saddle has no imaginary mode, so its lowest one is left out of the rates."]}, "run_times": ["a search for a fragment's poses with the learned potential PET-MAD (67 atoms): 386 s on 16 vCPUs (Intel Xeon).", "a search for a step's saddles with the learned potential PET-MAD (67 atoms): 593 s on 16 vCPUs (Intel Xeon).", "rev-vdW-DF2 search for a saddle and its ends in our DFT code, with the learned potential PET-MAD choosing the steps, 2 runs (67 atoms): 255 to 568 s each on 16 vCPUs (AMD EPYC, Intel Xeon).", "rev-vdW-DF2 relaxation of a slab in our DFT code (64 atoms): 27 s on 16 vCPUs (AMD EPYC).", "rev-vdW-DF2 single point on a slab in our DFT code, with a search for lower electronic states, 3 runs (64 to 67 atoms): 15 to 698 s each on 16 vCPUs (AMD EPYC, Intel Xeon).", "r²SCAN+rVV10 single point on a slab in our DFT code, with a search for lower electronic states, 2 runs (64 to 67 atoms): 103 to 298 s each on 16 vCPUs (AMD EPYC, Intel Xeon).", "optB88-vdW single point on a slab in our DFT code, with a search for lower electronic states, 2 runs (64 to 67 atoms): 34 to 127 s each on 16 vCPUs (AMD EPYC, Intel Xeon).", "RPBE single point on a slab in our DFT code, with a search for lower electronic states, 2 runs (64 to 67 atoms): 25 to 28 s each on 16 vCPUs (AMD EPYC).", "searches for saddles and their ends with a learned potential, and not DFT (67 atoms): 18 s on one shared H100.", "rev-vdW-DF2 force constants of an adsorbate by finite differences in our DFT code (67 atoms): 769 s on 16 vCPUs (Intel Xeon)."]}